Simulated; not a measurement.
{"formula": "LiPd6Pt", "space_group": "Fm-3m", "property": "orbital make-up of the electronic states", "method": {"name": "r²SCAN, with Löwdin's projections of the states", "program": "our DFT code", "known_error": "In our tests on 61 crystals, our DFT code and VASP agreed within 0.05 eV on a centre and 1 point on a share nine times in ten, but another choice of orbitals often changes a share by 10 to 60% of itself, and typically moves a centre by 0.1 eV, or by 0.3 for an early metal's d and 0.7 for a metal's p."}, "notes": ["Our DFT code projects the states on free atoms' orbitals, made orthogonal by Löwdin's method, and our own script averages over energy, so counts and shares are approximate.", "A shell's centre is the mean energy of the middle 80% of its filled states, over all its element's atoms, and its marks are the means around their 10% and 90% points. Its count includes its share of the bonds, so a formally empty shell has one too.", "Energies are from the Fermi level, and states are counted down to −12 eV. A shell may have gaps between its marks, so its centre is a mean and needn't be a level. Weight in a distant band can pull a mark far out, and the centre too.", "Densities of states are of both spins, and are converged to about 5%, except beside narrow peaks and in dips. Those at the Fermi level are averaged over about 0.1 eV, so beside a steep edge they take in its tail.", "The rest of the states lies in shells that aren't named, such as most elements' outer s, or in no orbital, as between the atoms. Most metals' empty p shells aren't projected on, so their neighbours' counts and shares take in part of that weight.", "These states are calculated without spin–orbit coupling, which would split Pt 5d."], "caution": "The crystal's structure or ground state is in some doubt; see the notes after the results.", "structure": {"cell": {"a": 7.76}, "sites": [["Li", "4a", 0, 0, 0], ["Pd", "24d", 0, 0.25, 0.25], ["Pt", "4b", 0.5, 0.5, 0.5]], "relaxed_in": "r²SCAN", "starting_structure": "a calculated one from the Open Quantum Materials Database"}, "values": {"filled_shells": {"Pd 4d": {"electrons_per_atom": 9.3, "centre_eV": -2.62, "lower_mark_eV": -4.7, "upper_mark_eV": -0.7}, "Pt 5d": {"electrons_per_atom": 8.9, "centre_eV": -3.2, "lower_mark_eV": -5.2, "upper_mark_eV": -0.6}}, "states_at_the_fermi_level_per_eV_per_atom": 1.33, "mean_states_per_eV_per_atom_in_ranges_from_the_fermi_level": {"−1.5 to 0 eV": 1.49, "−0.3 to 0 eV": 1.25, "0 to 0.3 eV": 0.9, "0 to 1.5 eV": 0.4}, "shares_at_the_fermi_level_percent": {"Pd 4d": 78, "Pt 5d": 16, "the rest": 6}, "states_at_the_fermi_level_per_eV_per_atom_of_its_element": {"Pd 4d": 1.38, "Pt 5d": 1.68}}, "ground_state": {"method": "r²SCAN", "program": "our DFT code", "energy_above_hull_meV_per_atom": 0, "magnetic_order": "ferromagnetic", "kind_of_order_is_decided_in_this_method": false}, "notes_on_the_results": {"notes": ["Within 1.5 eV of the Fermi level the density of states, per eV and atom and averaged over about 0.1 eV, is highest (2.16) at −1.40 eV. Within 1.5 eV of the Fermi level it is lowest (0.21) at +0.85 eV.", "The remaining notes are on the crystal's structure and ground state.", "The magnetic order is undecided, since the lowest states are too close to rank with confidence. DFT often gives a metal weak moments that the real one lacks, so this one's may not be real.", "Spin–orbit coupling takes the ground state's largest spin moment from 0.24 to 0.16 μB."]}, "run_times": {"this_property": ["Our DFT code, r²SCAN single point with density of states, 2 runs (8 atoms, 15×15×15 k-mesh for the density of states, spin-polarised): 14 s (12×12×12 k-mesh) and 31 s (8×8×8 k-mesh) on 16 vCPUs."]}}